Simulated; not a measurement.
{"formula": "Na5CeS4", "space_group": "Immm", "property": "Bader charges", "method": {"name": "r²SCAN+rVV10, with Bader's analysis of the density", "program": "our DFT code", "known_error": "In our tests on over 100 crystals, our DFT code's and VASP's mean charges of an element differed by 0.01 e in the median, and by about 0.3 e at most, in perchlorates, where our DFT code's match a calculation with all the electrons."}, "notes": ["Sites are numbered by element in the order of the structure's list, and are given only where an element's atoms differ by 0.05 e or more.", "A Bader charge is not an oxidation state: in a salt it's usually smaller, and in an alloy it also counts how the atoms share the space.", "Our own script averages the atoms' charges, and gives any maximum of the density on a bond between two like atoms of a non-metal or metalloid to those atoms.", "The remaining notes are on the crystal's structure and ground state.", "r²SCAN leaves the 4f electron of trivalent Ce at the Fermi level, which can make an insulator a metal. A partly filled 4f shell has several states in r²SCAN, and a calculation can end in one that is up to 0.1 eV per atom above the lowest.", "r²SCAN+rVV10 can choose the wrong magnetic order, or give one to a crystal that really has none."], "caution": "The crystal's structure or ground state is in some doubt; see the notes after the results.", "structure": {"cell": {"a": 4.265, "b": 7.574, "c": 15.265}, "sites": [["Na", "2a", 0, 0, 0], ["Na", "8l", 0, 0.2309, 0.3239], ["Ce", "2d", 0.5, 0, 0.5], ["S", "4h", 0, 0.2531, 0.5], ["S", "4j", 0.5, 0, 0.3055]], "relaxed_in": "r²SCAN+rVV10", "starting_structure": "a calculated one from the Alexandria database"}, "values": {"mean_charges_e": {"Na": 0.84, "Ce": 1.87, "S": -1.51}, "charges_of_unlike_sites_e": {"S1": -1.46, "S2": -1.57}, "mean_basin_volumes_Å3": {"Na": 10.4, "Ce": 20.9, "S": 42.2}}, "ground_state": {"method": "r²SCAN+rVV10", "program": "our DFT code", "energy_above_hull_meV_per_atom": 51, "magnetic_order": "ferromagnetic", "kind_of_order_is_decided_in_this_method": false}, "notes_on_the_results": {"notes": ["The basins leave out 2% of the cell, where the density is under 0.001 electrons per bohr³.", "The remaining notes are on the crystal's structure and ground state.", "The magnetic order is undecided, since the lowest states are too close to rank with confidence.", "The gap depends on the order: in r²SCAN+rVV10 and on the same k-points, another state, with opposed spins and no net moment, has a gap that is 0.08 eV wider.", "Beside the open 4f shell of trivalent Ce, the gap in r²SCAN+rVV10 usually opens at the 4f levels, and one of this size was typically a third of HSE06's in our tests."]}, "run_times": {"this_property": ["Our DFT code, r²SCAN+rVV10 single point with Bader charges (10 atoms, 192 k-points, spin-polarised): 37 s on 16 vCPUs (Intel Xeon)."]}}